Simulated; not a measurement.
{"formula": "Zn4SeS3", "space_group": "P-43m", "property": "point defect", "of": {"defect": "interstitial H"}, "method": {"name": "r²SCAN supercell at one k-point, searched from several starting structures in PBEsol, corrected for its size, and set against HSE06's band edges, with the energies of the states that are stable or nearly so from a larger supercell of 96 atoms", "program": "VASP 6.6.1, with our DFT code for the band edges and the permittivity, and pydefect 0.10.1 for the correction", "known_error": "Hydrogen's levels were 0.07 eV from measured ones on average in eight semiconductors, though in wide gaps it came out deep where a shallow state is also seen; formation energies were 0.5 eV off for Schottky and Frenkel pairs, nearly all in halides, and a like calculation of neutral oxygen vacancies was 0.8 eV off; those tests had no larger supercell."}, "notes": ["H₂ is taken as no richer than at 1000 K and 1 bar, and all else is at 0 K. Steam and hydrogen's other gaseous compounds are counted only as solids at 0 K, so in a crystal that hydrogen reduces easily the true formation energy is higher.", "Only its likeliest places were calculated, so a lower one may have been missed. Only the nearest neighbours are listed, so longer bonds may be left out. HSE06 often makes so wide a gap too narrow, by a few tenths of an eV or, in the widest, by over 2 eV, so levels may lie further from one edge or both than is given, and one just inside the true gap may be missed. The edges' error also passes into the formation energies of charged states, and of those with a shallow or localised carrier.", "The remaining notes are on the crystal's structure and ground state.", "The gap in r²SCAN is typically 20 to 30% too narrow, by our tests."], "caution": "Some of these results are doubtful; see the notes after them.", "values": {"host_band_gap_eV": 3.03, "stable_charges": [1, -1], "transition_levels": [{"charges": "+1/-1", "above_valence_band_eV": 1.89, "below_conduction_band_eV": 1.14}], "formation_energy_with_fermi_level_at_valence_band_top_eV": {"+1": 0.41, "-1": 4.19}, "formation_energy_with_fermi_level_in_mid_gap_eV": 1.93, "growth_for_these_energies": {"favours_the_defect": "most", "chemical_potentials_from_elements_at_0_K_eV": {"H": -0.71}, "in_equilibrium_with": ["H₂ gas at 1000 K and 1 bar"]}}, "structure": {"cell": {"a": 5.459}, "sites": [["Zn", "4e", 0.2563, 0.2563, 0.2563], ["Se", "1a", 0, 0, 0], ["S", "3c", 0, 0.5, 0.5]], "relaxed_in": "r²SCAN", "starting_structure": "an ordered model of a disordered alloy, made by putting other elements into a structure from the Materials Project or the Crystallography Open Database and relaxing it with the learned potential PET-OMat"}, "ground_state": {"method": "r²SCAN", "program": "our DFT code", "energy_above_hull_meV_per_atom": 8, "magnetic_order": "none"}, "notes_on_the_results": {"notes": ["Charges from +1 to −1 were calculated, in a supercell of 48 atoms whose images lie 9.5 Å apart. There, at one mean-value k-point, away from Γ, VASP relaxed 16 defect structures with PBEsol, and then, with r²SCAN, the best at each charge that the defect held. A relaxation stops, often at its first step in the second functional, once it is predicted to gain under 4 meV more in the first or 8 meV in the second, and that gain is counted. One that runs out of steps may have up to 50 meV left. The size correction (after Kumagai and Oba) uses a static permittivity of 8.8.", "Aligned by the mean electrostatic potential, HSE06's valence-band top lies 0.42 eV below r²SCAN's, and its conduction-band bottom 0.21 eV above r²SCAN's, whose gap is 2.40 eV with the supercell's settings. Unless it is said below, a deep level stays put while those edges move, so its depth changes by that edge's shift.", "With r²SCAN, VASP also relaxed the states that are stable or nearly so in a larger supercell, of 96 atoms whose images lie 13.4 Å apart, and corrected them likewise. That changed their energies by −0.02 eV at +1, −0.02 eV at 0 and −0.03 eV at −1. The results include those changes, while the structures and any other state's energy are the first cell's. Counting from the valence-band top, the first cell alone gave (+1/−1) at 1.89 eV.", "The level (+1/−1) takes more than one electron at once (negative U), and there the charge 0 lies 0.51 eV higher with its electron self-trapped (and its self-interaction taken out).", "At a charge of +1, it has 1 S at 1.36 Å, and one Zn atom has moved 0.7 Å away from it. At a charge of −1, it has 3 Zn at 1.88 to 1.92 Å.", "These further numbers aren't settled. The distortion that traps the electron costs 1.19 eV, so that its light would peak at 1.21 eV.", "With the Fermi level at the valence-band top, the formation energy is 2.81 eV at a charge of 0. By these runs that charge is never stable."]}, "run_times": {"this_property": ["Our DFT code, r²SCAN single point (8 atoms, 54 k-points): 4 s on 4 vCPUs (AMD EPYC).", "Our DFT code, HSE06 single point with band energies (8 atoms, 54 k-points, bands at 1 k-point): 17 s on 16 vCPUs (AMD EPYC).", "Our DFT code, r²SCAN single point with band energies (8 atoms, 108 k-points, bands at 4 k-points): 7 s on 4 vCPUs (AMD EPYC).", "Our DFT code, r²SCAN DFPT Γ-point phonons, permittivity and Born charges with their ground state (8 atoms, 5×5×5 k-mesh, 5×5×5 k-mesh for the density and further k-points of its own for the field's response): 19 s on 16 vCPUs (AMD EPYC).", "pydefect, finite-size charge corrections, 22 runs: 1 to 3 s each on 4 vCPUs (AMD EPYC), summing to 46 s.", "Its runs, timed or not, include those on the perfect crystal, and any on an element, but not those behind its hull of competing phases."]}}